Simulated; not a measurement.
{"formula": "AgAuTe", "space_group": "F-43m", "property": "band gap", "method": {"name": "HSE06, without phonons or spin–orbit coupling, but for the values that name the coupling", "program": "dft", "known_error": "In our tests HSE06 closed several narrow gaps, of up to 0.3 eV, and an optical one of 0.75 eV. A zero can also be false where the real crystal has a lower symmetry."}, "notes": ["The calculation keeps the crystal's symmetry, so it could miss a gap that needs orbitals or charges to order, or atoms to pair.", "The remaining notes are on the crystal's structure and ground state.", "r²SCAN puts Cu's and Ag's filled d levels too high, so such a compound's gap is typically 0.6 to 1.1 eV too narrow, and can close."], "structure": {"cell": {"a": 6.593}, "sites": [["Ag", "4a", 0, 0, 0], ["Au", "4c", 0.25, 0.25, 0.25], ["Te", "4b", 0.5, 0.5, 0.5]], "relaxed_in": "r²SCAN", "starting_structure": "a calculated one from the Alexandria database"}, "values": {"band_gap_eV": 0.0, "band_gap_with_spin_orbit_eV": 0.0}, "ground_state": {"method": "r²SCAN", "program": "dft", "energy_above_hull_meV_per_atom": 91, "band_gap_eV": 0.0, "band_gap_with_spin_orbit_eV": 0.0, "magnetic_order": "none"}, "notes_on_the_results": {"notes": ["The bands touch, cross or nearly do, so any gap is under 0.05 eV.", "The band edges aren't followed once the gap has closed, so how far the bands overlap or have crossed is unknown.", "When HSE06 is made self-consistent with spin–orbit coupling, any gap is still under 0.05 eV.", "The remaining notes are on the crystal's structure and ground state.", "Another structure of this formula, one from Alexandria in space group P2_1/c, lies 87 meV per atom below the crystal.", "Spin–orbit coupling takes the ground state's density of states at the Fermi level from 0.05 to 0.03 per eV per atom."]}, "run_times": {"this_property": ["HSE06 single point with band energies (3 atoms, 6×6×6 k-mesh, bands at 2 k-points): 14 s on 16 vCPUs (Intel Xeon).", "HSE06 single point (3 atoms, 6×6×6 k-mesh): 13 s on 16 vCPUs (Intel Xeon).", "HSE06+SOC single point (3 atoms, 6×6×6 k-mesh): 43 s on 16 vCPUs (Intel Xeon).", "Together these used 19 vCPU-minutes."]}}